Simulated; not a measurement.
{"series": "Knocking the modifier's own atom off bare TiN(100), along the normal (16 in the cell, or 22.4 per nm²)", "what_changes": "the modifier, and with it the site", "about": "These values are gathered from the members' own records, and the series may have further members that aren't given here. A pair of members is compared in the methods that have both. The methods disagree on it if two put it in opposite orders, each by more than any stated margin, and it's otherwise too close to tell if one is within that margin. Signs are counted likewise. A percentage is null where the mean size is within the margin. Agreement between methods doesn't show that they're right.", "quantities": [{"quantity": "the least kick that takes it off, in eV", "methods_and_checks": ["Molecular dynamics in r²SCAN in VASP, on few k-points, with each threshold found to within 3%. Where surfaces are compared, each has one site, chosen for its few bonds to the host, and beside a foreign atom if any is. It needn't be the easiest site. A group's atoms all get the same velocity, and the threshold for a recoil of just one of them could be quite different. A sample was searched again in other functionals. Three thresholds in r²SCAN were checked against electron-beam damage. A threshold's largest part is the energy to free an atom, which was checked by 24 elements' cohesive energies, without zero-point or spin–orbit terms. In r²SCAN those are a mean of 0.36 eV (6%) off, and the differences between elements 0.51 eV (25%), of which 94% have the right sign. The three thresholds meet the marks that were set beforehand, and those differences miss theirs, of 20%. Neither check has a surface of this sort, so it's unchecked."], "members": [{"member": "added F: F from atom 43, with 1 bond to Ti", "note": "The modifier has parted the slab's top layers from the rest.", "r²SCAN": 5.77}, {"member": "added O: O from atom 46, with 2 bonds to Ti", "note": "Its own record lists doubts.", "r²SCAN": 9.65}]}, {"quantity": "the frozen removal energy, in eV", "methods_and_checks": ["In VASP, on few k-points. The energy to take the kicked atoms far away with every atom frozen, theirs and the slab's, as single points on the r²SCAN structure. The slab and the free atoms are each neutral, and each the lowest that a few starting spins led to. The other methods start from r²SCAN's electronic states, and only rVV10 has long-range dispersion. Nothing relaxes, so it's more than a desorption energy. It can't be measured."], "members": [{"member": "added F: F from atom 43, with 1 bond to Ti", "r²SCAN": 5.32, "r²SCAN+rVV10": 5.42, "PBEsol": 5.49, "RPBE": 4.88}, {"member": "added O: O from atom 46, with 2 bonds to Ti", "note": "Its own record lists doubts.", "r²SCAN": 8.79, "r²SCAN+rVV10": 8.87, "PBEsol": 9.2, "RPBE": 8.25}], "agreement": {"margin": 0.1, "all methods": {"on_each_member's_sign": {"agree": 2, "disagree": 0}, "on_each_pair's_order": {"agree": 1, "disagree": 0}}, "r²SCAN+rVV10 against r²SCAN": {"on_each_member's_sign": {"agree": 2, "disagree": 0}, "on_each_pair's_order": {"agree": 1, "disagree": 0}, "mean_difference": 0.09, "mean_absolute_difference_as_percent_of_the_mean_size": 1.3, "mean_absolute_difference_in_changes_between_members_as_percent_of_their_mean_size": 0.6}, "PBEsol against r²SCAN": {"on_each_member's_sign": {"agree": 2, "disagree": 0}, "on_each_pair's_order": {"agree": 1, "disagree": 0}, "mean_difference": 0.29, "mean_absolute_difference_as_percent_of_the_mean_size": 4.1, "mean_absolute_difference_in_changes_between_members_as_percent_of_their_mean_size": 6.9}, "RPBE against r²SCAN": {"on_each_member's_sign": {"agree": 2, "disagree": 0}, "on_each_pair's_order": {"agree": 1, "disagree": 0}, "mean_difference": -0.49, "mean_absolute_difference_as_percent_of_the_mean_size": 6.9, "mean_absolute_difference_in_changes_between_members_as_percent_of_their_mean_size": 2.9}}}]}